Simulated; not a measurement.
{"formula": "Ca2Si", "space_group": "Pnma", "property": "point defect", "of": {"defect": "Al on Si's site"}, "method": {"name": "r²SCAN supercell at one k-point, searched from several starting structures in PBEsol, corrected for its size, and set against HSE06's band edges", "program": "VASP 6.6.1, with our DFT code for the band edges and the permittivity, and pydefect 0.10.1 for the correction", "known_error": "Twenty-four acceptors' levels were 0.26 eV from measured ones on average, and mostly too deep; formation energies were 0.5 eV off for Schottky and Frenkel pairs, nearly all in halides, and a like calculation of neutral oxygen vacancies was 0.8 eV off."}, "notes": ["Only the nearest neighbours are listed, so longer bonds may be left out."], "caution": "Some of these results are doubtful; see the notes after them.", "structure": {"cell": {"a": 7.619, "b": 4.815, "c": 9.007}, "sites": [["Ca", "4c", 0.0194, 0.25, 0.1776], ["Ca", "4c", 0.1537, 0.25, 0.5751], ["Si", "4c", 0.2534, 0.25, 0.8958]], "relaxed_in": "r²SCAN", "starting_structure": "a calculated one from the Materials Project"}, "values": {"host_band_gap_eV": 0.71, "stable_charges": [0, -1], "transition_levels": [{"charges": "0/-1", "above_valence_band_eV": 0.27, "below_conduction_band_eV": 0.44}], "formation_energy_with_fermi_level_at_valence_band_top_eV": {"0": 0.63, "-1": 0.9}, "formation_energy_with_fermi_level_in_mid_gap_eV": 0.54, "growth_for_these_energies": {"favours_the_defect": "most", "chemical_potentials_from_elements_at_0_K_eV": {"Al": -0.52, "Si": -1.51}, "in_equilibrium_with": ["solid Ca₈Al₃ from the Materials Project", "solid Ca₄Al₅ (structure by analogy)"]}, "unpaired_electrons": {"0": 1, "-1": 0}}, "ground_state": {"method": "r²SCAN", "program": "our DFT code", "energy_above_hull_meV_per_atom": 0, "magnetic_order": "none"}, "notes_on_the_results": {"notes": ["Charges from +1 to −1 were calculated, in a supercell of 48 atoms whose images lie 11.8 Å apart. There, at one mean-value k-point, away from Γ, VASP relaxed seven defect structures with PBEsol, and then, with r²SCAN, the best at each charge that the defect held. A relaxation stops, often at its first step in the second functional, once it is predicted to gain under 4 meV more in the first or 8 meV in the second, and that gain is counted. One that runs out of steps may have up to 50 meV left. The size correction (after Kumagai and Oba) uses a static permittivity of 23 to 27 by axis, from our DFT code's perturbation theory with r²SCAN. That functional gives this crystal a direct gap of only 0.54 eV, so the permittivity is a rough one, from a coarse k-mesh that avoids the points of high symmetry.", "Aligned by the mean electrostatic potential, HSE06's valence-band top lies 0.10 eV below r²SCAN's, and its conduction-band bottom 0.07 eV above r²SCAN's, whose gap is 0.54 eV with the supercell's settings. Unless it is said below, a deep level stays put while those edges move, so its depth changes by that edge's shift.", "At a charge of 0 the hole has a wide orbital made of the band's own states, so that hole's energy is counted from the valence-band top, and moves with it from r²SCAN to HSE06.", "At a charge of −1, it has 9 Ca at 3.02 to 3.53 Å, where Si had 9 Ca at 2.98 to 3.56 Å. At a charge of 0, with one unpaired electron and 34% of the atoms' spin on one Al and one Ca, it has 9 Ca at 3.03 to 3.55 Å, where Si had 9 Ca at 2.98 to 3.56 Å.", "The following capture's numbers are only for information, and aren't settled, since a carrier has a wide orbital, which so small a cell confines. At a charge of 0 the defect can capture an electron from the conduction-band bottom, which frees 0.44 eV. The atoms then move, by 1.1 amu^½ Å in mass-weighted distance, and give 0.11 eV to phonons, so the emission peaks at 0.32 eV. Of that relaxation, 0.06 eV is the correction for the cell's size, mostly for the ions' polarisation beyond it. The motion and its forces are only those within the cell. They relax too little within the cell for the phonons' energy to be told from noise, but by a classical estimate the band is 0.18 eV wide at half its height at 300 K. As it came, that energy is 25 meV, for a Huang–Rhys factor of 4.6, which is only for information. The two states' parabolas cross 0.23 eV up, which is the classical barrier to capture without light. Any error in HSE06's gap passes into these energies.", "With the Fermi level at the valence-band top, the formation energy is 0.72 eV at a charge of +1. By these runs that charge is never stable, and in a larger cell the defect may not keep it.", "The remaining notes are on the crystal's structure and ground state.", "At its size, the gap in r²SCAN is typically 20 to 40% too narrow, by our tests, and can be under half the real one."]}, "run_times": {"this_property": ["Our DFT code, r²SCAN single point (12 atoms, 45 k-points): 7 s on 4 vCPUs (AMD EPYC).", "Our DFT code, HSE06 single point with band energies (12 atoms, 54 k-points, bands at 2 k-points): 88 s on 16 vCPUs (AMD EPYC).", "Our DFT code, r²SCAN single point with band energies (12 atoms, 72 k-points, bands at 4 k-points): 14 s on 4 vCPUs (AMD EPYC).", "Our DFT code, r²SCAN DFPT permittivity and Born charges with their ground state (12 atoms, 45 k-points): 2.3 min on 16 vCPUs (AMD EPYC).", "Our DFT code, r²SCAN DFPT Γ-point phonons with their ground state (12 atoms, 45 k-points): 6.8 min on 16 vCPUs (AMD EPYC).", "pydefect, finite-size charge corrections, 9 runs: 2 s each on 4 vCPUs (AMD EPYC), summing to 18 s.", "Its runs, timed or not, include those on the perfect crystal, and any on an element, but not those behind its hull of competing phases."]}}